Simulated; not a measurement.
{"formula": "C3H9Li2NO7S", "space_group": "P-1", "property": "refractive index and optical absorption", "method": {"name": "r²SCAN+rVV10 by independent particles, moved to HSE06's gap, without excitons, local fields, phonons or spin–orbit coupling", "program": "dft", "known_error": "In our tests on 54 crystals with direct gaps over 1.2 eV, it missed the refractive index measured below the gap by 3% on average, while Abbe numbers were about a quarter too high, and absorption near the edge was often only half the measured."}, "notes": ["Local fields would lower the index and the absorption most for light polarised perpendicular to its chains.", "The onsets share the error of HSE06's gap. In our tests on 19 crystals other than halides to which it gave over 6 eV, HSE06 missed the measured gap, mostly an edge of absorption, by 0.65 eV on average, and was usually too narrow.", "Coordinates of k are in the reciprocal axes of the conventional cell.", "The remaining notes are on the crystal's structure and ground state.", "The gap in r²SCAN+rVV10 is typically 20 to 30% too narrow, by our tests."], "caution": "The crystal's structure or ground state is in some doubt; see the notes after the results.", "structure": {"cell": {"a": 5.042, "b": 9.227, "c": 9.647, "alpha": 63.76, "beta": 82.8, "gamma": 86.25}, "sites": [["Li", "2i", 0.2289, 0.249, 0.1909], ["Li", "2i", 0.2389, 0.882, 0.9109], ["C", "2i", 0.258, 0.702, 0.4609], ["C", "2i", 0.2958, 0.8131, 0.6553], ["C", "2i", 0.4389, 0.733, 0.5585], ["O", "2i", 0.0518, 0.8487, 0.6428], ["O", "2i", 0.1362, 0.1697, 0.045], ["O", "2i", 0.221, 0.476, 0.1053], ["O", "2i", 0.1968, 0.3879, 0.7824], ["O", "2i", 0.2783, 0.1119, 0.8244], ["O", "2i", 0.4204, 0.7594, 0.0898], ["O", "2i", 0.4299, 0.8398, 0.7437], ["N", "2i", 0.1771, 0.8583, 0.3352], ["H", "2i", 0.0342, 0.8449, 0.2738], ["H", "2i", 0.0536, 0.5217, 0.1333], ["H", "2i", 0.0779, 0.6398, 0.5313], ["H", "2i", 0.0975, 0.9377, 0.3786], ["H", "2i", 0.3592, 0.631, 0.4046], ["H", "2i", 0.3422, 0.9098, 0.258], ["H", "2i", 0.352, 0.5524, 0.0976], ["H", "2i", 0.3919, 0.1916, 0.5142], ["H", "2i", 0.5227, 0.6187, 0.6388], ["S", "2i", 0.2963, 0.2302, 0.8896]], "relaxed_in": "r²SCAN+rVV10", "starting_structure": "a measured one from the Crystallography Open Database"}, "values": {"refractive_index_at_long_wavelengths": 1.54, "electronic_permittivity": 2.39, "refractive_index_at_589_nm": 1.56, "refractive_index_at_589_nm_by_polarisation": {"at 52° from b": 1.51, "at 34° from c": 1.56, "at 19° from a": 1.59}, "birefringence_at_long_wavelengths": 0.076, "birefringence_at_589_nm": 0.08, "abbe_number": 77, "onset_of_direct_absorption_at_1_per_μm_eV": 7.31, "onset_above_band_gap_eV": 0.12, "onset_of_direct_absorption_at_10_per_μm_eV": 7.92, "direct_absorption_at_589_nm_per_μm": 0, "efficiency_of_an_ideal_solar_cell_0.5_μm_thick_by_direct_absorption_percent": 0.0}, "ground_state": {"method": "r²SCAN+rVV10", "program": "dft", "energy_above_hull_meV_per_atom": 60, "magnetic_order": "none"}, "notes_on_the_results": {"notes": ["Every transition is moved up by 1.35 eV, which makes the least direct gap 7.24 eV, as in HSE06. The band gap in HSE06 is 7.20 eV, and without phonons nothing is absorbed between the two.", "The transition across r²SCAN+rVV10's least direct gap, at the zone-boundary point k = (0, 0, 0.5), is weak: its Kane energy 2|p|²/m is 0.02 eV, as a mean over polarisations. The first transition at that point whose mean Kane energy is 1 eV or more lies 0.80 eV higher.", "The polarisations' onsets lie close together: their spread, from where one reaches 1 per μm to where all do, is 0.07 eV.", "Up to 14 eV, the mean ε₂, smoothed, has peaks of 1.3 at 8.0 eV and 2.5 at 11.7 eV.", "The remaining notes are on the crystal's structure and ground state.", "The crystal's relaxation moved far from the starting structure.", "Its volume ends 5% smaller than in the measured structure from which it began. The calculation leaves out thermal and zero-point expansion."]}, "run_times": {"this_property": ["HSE06 single point with band energies (46 atoms, 16 k-points, bands at 4 k-points): 28 s on 16 vCPUs (AMD EPYC).", "r²SCAN+rVV10 single point with independent-particle optics, 2 runs (46 atoms, 48 k-points): 28 s (1 k-point for the optics, 77 empty bands) and 5.2 min (109 empty bands) on 16 vCPUs (AMD EPYC).", "Together these used 99 vCPU-minutes."]}}